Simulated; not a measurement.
{"formula": "YMg2Cr3S8", "space_group": "R-3m", "property": "altermagnetism and spin splitting", "method": {"name": "r²SCAN", "program": "dft", "known_error": "Its classing of a given order agreed with a second analysis for all 137 antiferromagnets in our tests, so it is as sure as the calculated order and structure."}, "notes": ["The remaining notes are on the crystal's structure and ground state.", "r²SCAN can choose the wrong magnetic order, or give one to a crystal that really has none."], "caution": "The crystal's structure or ground state is in some doubt; see the notes after the results.", "structure": {"cell": {"a": 7.322, "c": 18.297}, "sites": [["Y", "3a", 0, 0, 0], ["Mg", "6c", 0, 0, 0.3755], ["Cr", "9d", 0.5, 0, 0.5], ["S", "6c", 0, 0, 0.2374], ["S", "18h", 0.1587, 0.8413, 0.0961]], "relaxed_in": "r²SCAN", "starting_structure": "a calculated one from the Materials Project"}, "values": {"is_altermagnet": false, "largest_spin_moment_within_a_sphere_μB": 2.8}, "ground_state": {"method": "r²SCAN", "program": "dft", "energy_above_hull_meV_per_atom": 53, "magnetic_order": "antiferromagnetic"}, "notes_on_the_results": {"notes": ["In the calculated order, spins are parallel out to 6.34 Å, and opposed in all of the Cr–Cr pairs at 6.45 Å and in none at 7.32 Å. The real crystal's pattern can be another.", "It isn't an altermagnet, since a translation takes one spin's atoms to the other's, which makes the two spins' bands the same at every k-point. None of the orders that were searched is one.", "The remaining notes are on the crystal's structure and ground state.", "Without a U, the gap in r²SCAN of a compound with moments on an open d shell can be several times too narrow."]}}